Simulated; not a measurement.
{"formula": "AgNO3", "space_group": "R3c", "property": "band gap", "method": {"name": "HSE06, without phonons or spin–orbit coupling, but for the values that name the coupling", "program": "dft", "known_error": "In our tests on 80 compounds of Cu or Ag, HSE06 missed the measured gap by 0.35 eV on average, and was usually too narrow."}, "notes": ["HSE06's band edges were sought on its k-mesh, at points where the ground state's bands lie at or near their edges, and where its own levels pointed to a narrower gap. So a place that symmetry doesn't fix is usually taken from those bands, and is only rough.", "Coordinates of k are in the reciprocal axes of the conventional cell."], "values": {"band_gap_eV": 3.58, "gap_type": "indirect", "valence_top_at": "near k = (0.29, 0.29, 0)", "conduction_bottom_at": "Γ", "least_direct_gap_eV": 3.74, "least_direct_gap_at": "Γ", "band_gap_with_spin_orbit_eV": 3.52}, "structure": {"cell": {"a": 5.155, "c": 16.389}, "sites": [["Ag", "6a", 0, 0, 0], ["N", "6a", 0, 0, 0.2246], ["O", "18b", 0.1264, 0.398, 0.3906]], "relaxed_in": "r²SCAN", "starting_structure": "a calculated one from the Materials Project"}, "ground_state": {"method": "r²SCAN", "program": "dft", "energy_above_hull_meV_per_atom": 0, "band_gap_eV": 2.22, "magnetic_order": "none"}, "notes_on_the_results": {"notes": ["The gap with spin–orbit coupling is HSE06's, less the 0.06 eV that the coupling takes from the gap in r²SCAN on this structure."]}, "run_times": {"this_property": ["HSE06 single point with band energies (10 atoms, 108 k-points, bands at 1 k-point): 26 s on 16 vCPUs (Intel Xeon).", "r²SCAN+SOC single point with band energies (10 atoms, 108 k-points, with a search for the band edges): 39 s on 16 vCPUs (AMD EPYC).", "Together these used 17 vCPU-minutes.", "Of these, the runs added for a study of the band edges with spin–orbit coupling used 10 vCPU-minutes."]}}